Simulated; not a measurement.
{"guest": "Pd", "face": "CoSi(100)", "about": "Pd in place of Si, from the face inwards. That bears on whether it gathers at the face of a growing film of CoSi, or is buried in it. The face was cut from the crystal with a = 4.42 Å, with Co and Si outermost. In r²SCAN+rVV10 a thinner clean slab has a lower magnetic state, which isn't used.", "method": "Plane-wave PAW DFT in VASP 6.6.1, with its usual datasets at 450 eV. rev-vdW-DF2 made the structures, from the proposals of the learned potential PET-MAD. RPBE, BEEF-vdW and r²SCAN+rVV10 are single points on those, with all lengths scaled to each one's own lattice. The face is an ideal one, in a small cell with no other defect, and energies are electronic unless they say otherwise. The slab is Co40Si40, 9.7 Å thick with its lowest 24 atoms held, in a cell of 0.78 nm² by 23.3 Å. Its k-mesh is 3×3 for structures and 4×4 shifted for energies, which are extrapolated from a Gaussian smearing of 0.2 eV, and have a dipole correction. The slab's runs have no spin, and each state was tested for a magnet from one start in rev-vdW-DF2. Against rev-vdW-DF2's, lengths are +0.9% in RPBE, +0.3% in BEEF-vdW, -0.9% in r²SCAN+rVV10. The guest is counted from solid Pd, and the atom that it replaces from solid Si, which needn't be in equilibrium with this compound.", "search": "One Si atom was replaced in each of 4 of its planes. At each site, PET-MAD relaxed 32 starts up to 1.5 Å off the site, and DFT the lowest one or two that stayed within 2.4 Å of it and left the other atoms on theirs. Any structure in which whole planes of the film had slid was set aside, even if lower, since these values are for the unfaulted film. The guest may be lower between the atoms, on top of the face, or where a neighbour has filled the site, none of which is sought here, and nor is any barrier.", "known_errors": ["Our check against measurements, mostly quoted ones, had only lone atoms in pure metals, with no halogen and only two on a lattice site. It added the interstitials' zero-point energies. For the deepest H's energy against the enthalpy of solution in the bulk, in 14 cases (H), rev-vdW-DF2 was off by a mean 0.11 eV (24% of their mean size), and by 21% in the changes between them, which met our mark. The first figure is 42% in RPBE, 52% in BEEF-vdW and 23% in r²SCAN+rVV10. For the face's state against the deepest, beside the enthalpy of segregation, in 15 cases (C, S, Si and H), rev-vdW-DF2 was off by a mean 0.29 eV (23% of their mean size), and by 56% in the changes between them, which missed our mark. The first figure is 25% in RPBE, 25% in BEEF-vdW and 30% in r²SCAN+rVV10. Those on a lattice site were off by 0.70 eV (50%) and 0.75 eV (79%), against measurements that we had marked beforehand as weak.", "In random samples, the differences between a case's states and tops moved by a mean 0.01 eV (1% of their mean size) and at most 0.10 eV, in 174 cases, with two more k-points each way in rev-vdW-DF2. Lone atoms' formation energies then moved by a mean 0.01 eV (1% of their mean size) and at most 0.14 eV, in 171 cases. The Bader charges' grid wasn't tested.", "Our DFT code, a second code with its own datasets, differed on the energies between states and tops by a mean 0.02 eV (1% of their mean size) and at most 0.14 eV, in 122 cases, and in r²SCAN+rVV10 by a mean 0.02 eV (1% of their mean size) and at most 0.15 eV, in 122 cases. It didn't repeat the formation energies.", "On lattice sites, a larger slab moved those differences in rev-vdW-DF2 by a mean 0.11 eV (13% of their mean size) and at most 0.53 eV, in 18 cases, and the formation energies by a mean 0.09 eV (5% of their mean size) and at most 0.59 eV, in 20 cases.", "Between the atoms, a larger slab moved those differences in rev-vdW-DF2 by a mean 0.08 eV (4% of their mean size) and at most 0.37 eV, in 9 cases, and the formation energies by a mean 0.05 eV (4% of their mean size) and at most 0.20 eV, in 9 cases.", "With three times the starts, on the same potential, 1 of 119 states and 1 of 15 tops were new or over 0.05 eV lower."], "sites": [{"site_under_the_outermost_atoms_Å": 0.0, "the_guest_lies": "in the site", "formation_energy_eV": {"rev-vdW-DF2": 1.47, "RPBE": 1.31, "BEEF-vdW": 1.34, "r²SCAN+rVV10": 1.69, "range": "0.38 eV, 26% of their mean size", "signs": "agree"}, "energy_over_that_at_4.4_Å_eV": {"rev-vdW-DF2": -0.63, "RPBE": -0.79, "BEEF-vdW": -0.91, "r²SCAN+rVV10": -0.74, "range": "0.28 eV, 36% of their mean size", "signs": "agree"}, "in_rev-vdW-DF2": {"move_off_the_site_Å": 0.35, "height_over_the_clean_face's_outermost_atoms_Å": 0.3, "nearest_neighbours_Å": {"Co": [2.5, 2.51, 2.52, 2.64, 2.65], "Si": [2.62, 2.67, 2.87]}, "bader_charge_e": -0.31, "largest_move_of_a_film_atom_Å": 0.14, "it_and_its_neighbours_Å": "Pd 0.00 0.00 0.30; Co -1.01 2.26 -0.05; Co 2.20 0.00 -0.92; Co -1.04 -2.26 -0.11; Si 1.23 2.13 -0.61; Co -0.11 -0.95 -2.17; Co -2.38 -0.04 -0.86; Si 1.21 -2.21 -0.62; Si -0.93 1.27 -2.10"}}, {"site_under_the_outermost_atoms_Å": 0.6, "the_guest_lies": "in the site", "formation_energy_eV": {"rev-vdW-DF2": 1.62, "RPBE": 1.53, "BEEF-vdW": 1.59, "r²SCAN+rVV10": 1.87, "range": "0.34 eV, 21% of their mean size", "signs": "agree"}, "energy_over_that_at_4.4_Å_eV": {"rev-vdW-DF2": -0.49, "RPBE": -0.57, "BEEF-vdW": -0.66, "r²SCAN+rVV10": -0.56, "range": "0.17 eV, 30% of their mean size", "signs": "agree"}, "in_rev-vdW-DF2": {"move_off_the_site_Å": 0.14, "height_over_the_clean_face's_outermost_atoms_Å": -0.51, "nearest_neighbours_Å": {"Co": [2.42, 2.42, 2.49, 2.53, 2.6, 2.71], "Si": [2.57, 2.68, 2.79, 2.84, 2.91]}, "bader_charge_e": -0.36, "largest_move_of_a_film_atom_Å": 0.2, "it_and_its_neighbours_Å": "Pd 0.00 0.00 -0.51; Co 2.35 0.07 0.04; Co -2.37 0.08 -0.04; Co 0.87 -2.31 -0.83; Co 0.87 2.34 -0.88; Si -1.40 -2.10 -0.02; Co -1.39 1.40 -2.21; Si -1.39 2.25 -0.05; Co -0.07 -0.88 -3.07; Si 2.15 -0.81 -2.10; Si -2.19 -0.79 -2.15; Si 0.79 1.37 -2.95"}}, {"site_under_the_outermost_atoms_Å": 3.0, "the_guest_lies": "in the site", "formation_energy_eV": {"rev-vdW-DF2": 2.07, "RPBE": 2.05, "BEEF-vdW": 2.2, "r²SCAN+rVV10": 2.39, "range": "0.34 eV, 16% of their mean size", "signs": "agree"}, "energy_over_that_at_4.4_Å_eV": {"rev-vdW-DF2": -0.04, "RPBE": -0.05, "BEEF-vdW": -0.05, "r²SCAN+rVV10": -0.04, "range": "0.01 eV, of values near zero", "signs": "agree"}, "in_rev-vdW-DF2": {"move_off_the_site_Å": 0.06, "height_over_the_clean_face's_outermost_atoms_Å": -2.93, "nearest_neighbours_Å": {"Co": [2.49, 2.52, 2.54, 2.54, 2.54, 2.55, 2.59], "Si": [2.6, 2.62, 2.67, 2.67, 2.68, 2.7]}, "bader_charge_e": -0.46, "largest_move_of_a_film_atom_Å": 0.33, "it_and_its_neighbours_Å": "Pd 0.00 0.00 -2.93; Co -2.33 0.06 -2.06; Co -0.97 2.32 -2.94; Co 1.44 -1.43 -4.45; Co 2.40 -0.02 -2.09; Co -0.12 1.00 -0.59; Co -0.96 -2.36 -3.05; Co 0.07 0.91 -5.35; Si 1.33 -2.11 -2.22; Si 1.28 2.15 -2.15; Si -2.13 0.82 -4.31; Si -0.86 -1.27 -0.74; Si 2.15 0.77 -4.34; Si -0.77 -1.36 -5.12"}}, {"site_under_the_outermost_atoms_Å": 4.4, "the_guest_lies": "in the site", "formation_energy_eV": {"rev-vdW-DF2": 2.11, "RPBE": 2.1, "BEEF-vdW": 2.25, "r²SCAN+rVV10": 2.44, "range": "0.34 eV, 15% of their mean size", "signs": "agree"}, "in_rev-vdW-DF2": {"move_off_the_site_Å": 0.06, "height_over_the_clean_face's_outermost_atoms_Å": -4.36, "nearest_neighbours_Å": {"Co": [2.51, 2.51, 2.52, 2.53, 2.55, 2.55, 2.56], "Si": [2.62, 2.64, 2.64, 2.66, 2.67, 2.68]}, "bader_charge_e": -0.47, "largest_move_of_a_film_atom_Å": 0.28, "it_and_its_neighbours_Å": "Pd 0.00 0.00 -4.36; Co 0.01 -0.96 -6.68; Co -2.34 0.00 -5.29; Co -0.94 -2.33 -4.35; Co 1.44 1.45 -2.88; Co -0.94 2.37 -4.29; Co 2.37 0.05 -5.30; Co 0.09 -0.92 -1.98; Si 1.34 2.12 -5.12; Si -2.12 -0.82 -3.03; Si 1.31 -2.15 -5.16; Si -0.83 1.30 -6.53; Si -0.76 1.36 -2.20; Si 2.15 -0.78 -2.97"}}], "doubts": ["Some of these results are doubtful; see the notes after them."], "notes_on_the_results": {"doubts": ["The clean slab may be a magnet, as its test with spin gave no usable energy."]}, "run_times": ["rev-vdW-DF2 single points on a crystal at several volumes in VASP, 3 runs (1 to 8 atoms): 374 to 525 s each on 16 vCPUs (AMD EPYC).", "RPBE single points on a crystal at several volumes in VASP, 3 runs (1 to 8 atoms): 23 to 93 s each on 16 vCPUs (AMD EPYC).", "BEEF-vdW single points on a crystal at several volumes in VASP, 3 runs (1 to 8 atoms): 225 to 598 s each on 16 vCPUs (AMD EPYC, Intel Xeon).", "r²SCAN+rVV10 single points on a crystal at several volumes in VASP, 3 runs (1 to 8 atoms): 84 to 367 s each on 16 vCPUs (AMD EPYC).", "a search with the learned potential PET-MAD, 5 runs (80 atoms): 71 to 114 s each on 16 vCPUs (AMD EPYC).", "rev-vdW-DF2 relaxation of a slab in VASP, with the learned potential PET-MAD choosing the steps, 6 runs (80 atoms): 918 to 1,248 s each on 16 vCPUs (AMD EPYC, Intel Xeon).", "rev-vdW-DF2 single point on a slab in VASP, with Bader's charges by critic2, 5 runs (80 atoms): 739 to 837 s each on 16 vCPUs (AMD EPYC, Intel Xeon).", "RPBE, BEEF-vdW and r²SCAN+rVV10 single points on a slab in VASP, 5 runs (80 atoms): 2,099 to 4,476 s each on 16 vCPUs (AMD EPYC, Intel Xeon).", "rev-vdW-DF2 test for spin in VASP, 5 runs (80 atoms): 1,849 to 11,592 s each on 16 vCPUs (AMD EPYC, Intel Xeon)."]}